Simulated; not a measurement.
{"formula": "Mn3Pt12In", "space_group": "P4/mmm", "property": "Bader charges", "method": {"name": "r²SCAN, with Bader's analysis of the density", "program": "our DFT code", "known_error": "In our tests on over 100 crystals, our DFT code's and VASP's mean charges of an element differed by 0.01 e in the median, and by about 0.3 e at most, in perchlorates, where our DFT code's match a calculation with all the electrons."}, "notes": ["Sites are numbered by element in the order of the structure's list, and are given only where an element's atoms differ by 0.05 e or more.", "A Bader charge is not an oxidation state: in a salt it's usually smaller, and in an alloy it also counts how the atoms share the space.", "Our own script averages the atoms' charges, and gives any maximum of the density on a bond between two like atoms of a non-metal or metalloid to those atoms.", "Electrons between the atoms, as in an electride, count as an atom's unless the density has a maximum there.", "The values leave out spin–orbit coupling.", "The remaining notes are on the crystal's structure and ground state.", "r²SCAN can give a metal moments that are too large, or that the real one lacks, and can choose the wrong order."], "values": {"mean_charges_e": {"Mn": 1.13, "Pt": -0.38, "In": 1.14}, "charges_of_unlike_sites_e": {"Pt1": -0.37, "Pt2": -0.44, "Pt3": -0.35, "Pt4": -0.38, "Pt5": -0.38}, "mean_basin_volumes_Å3": {"Mn": 9.6, "Pt": 16.9, "In": 12.6}}, "structure": {"cell": {"a": 3.936, "c": 15.751}, "sites": [["Mn", "1a", 0, 0, 0], ["Mn", "2g", 0, 0, 0.2467], ["Pt", "1c", 0.5, 0.5, 0], ["Pt", "1d", 0.5, 0.5, 0.5], ["Pt", "2h", 0.5, 0.5, 0.2463], ["Pt", "4i", 0, 0.5, 0.1231], ["Pt", "4i", 0, 0.5, 0.3687], ["In", "1b", 0, 0, 0.5]], "relaxed_in": "r²SCAN", "starting_structure": "a calculated one from the Alexandria database"}, "ground_state": {"method": "r²SCAN", "program": "our DFT code", "energy_above_hull_meV_per_atom": 3, "magnetic_order": "ferromagnetic"}, "run_times": {"this_property": ["Our DFT code, r²SCAN single point with Bader charges (16 atoms, 1,152 k-points, spin-polarised): 3.8 min on 16 vCPUs (Intel Xeon)."]}}